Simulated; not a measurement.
{"formula": "Cs4La3PuS8", "space_group": "R-3m", "property": "relaxed structure and formation energy", "method": {"name": "r²SCAN+rVV10", "program": "dft", "known_error": "On compounds of Pa to Cm in our tests, with or without rVV10, it missed over 50 measured formation enthalpies by 0.07 to 0.08 eV per atom and 147 volumes by 2.2% on average."}, "notes": ["A learned potential took the relaxation's first steps, and DFT finished it. No distortion of lower symmetry was looked for, except any that an order of spins or orbitals brings, so the crystal may be unstable against one.", "The values with spin–orbit coupling rest on a further run, with no atom moved and the spins started along c. All the others leave it out. With Pa to Cm we haven't tested the coupling's effect on the formation energy against measurement, and it can differ much between functionals and between programs.", "The hull is built from a list of measured and predicted phases of these elements, in the same method. Most of those were relaxed by a learned potential and then loosely by DFT, which in a few left the potential's cell as it was.", "In our tests the cohesive energies of Th to Cm missed by up to 1 eV per atom.", "The density takes Pu's mass number as 244.", "A label such as Cs1 counts that element's sites, in the structure's order.", "Our list of phases has no other structure of this formula, so none was compared.", "A partly filled 5f shell has several states in r²SCAN, and a calculation can end in one that is up to 0.1 eV per atom above the lowest, with another gap and another ranking of the magnetic orders.", "The moments on plutonium are the spins alone, without the orbital moment, which opposes the spin and is usually as large or larger. The real moments on plutonium, and their order, may be quite different, or they may vanish. With five 5f electrons plutonium's real moment is about 1 μB at most, and with six it is zero, so a larger spin here doesn't mean a larger real moment.", "Plutonium has no stable isotope, so this crystal is radioactive.", "Whether the band gap is direct is left open, since the calculated cell is nearly 4 copies of a smaller one, whose bands it folds together. r²SCAN puts the filled 5f levels of plutonium too high and the empty ones too low, so the real gap may be much wider than r²SCAN's.", "With spin–orbit coupling a gap in r²SCAN+rVV10 is usually too narrow, so it needn't be nearer the real one than the gap without.", "r²SCAN+rVV10 can choose the wrong magnetic order, or give one to a crystal that really has none."], "caution": "Some of these results are doubtful; see the notes after them.", "structure": {"cell": {"a": 8.556, "c": 24.066}, "sites": [["Cs", "3a", 0, 0, 0], ["Cs", "9e", 0.5, 0, 0], ["La", "9d", 0.5, 0, 0.5], ["Pu", "3b", 0, 0, 0.5], ["S", "6c", 0, 0, 0.2301], ["S", "18h", 0.1634, 0.8366, 0.5624]], "relaxed_in": "r²SCAN+rVV10", "before_relaxation": {"source": "a calculated one from the Alexandria database", "space_group": "R-3m", "cell": {"a": 8.633, "c": 24.17}, "sites": [["Cs", "3a", 0, 0, 0], ["Cs", "9e", 0.5, 0, 0], ["La", "9d", 0.5, 0, 0.5], ["Pu", "3b", 0, 0, 0.5], ["S", "6c", 0, 0, 0.2292], ["S", "18h", 0.1629, 0.8371, 0.5613]]}}, "values": {"formation_energy_eV_per_atom": -2.131, "energy_above_hull_meV_per_atom": 4, "cohesive_energy_eV_per_atom": 4.89, "band_gap_eV": 0.95, "density_g_per_cm3": 4.73, "volume_Å3_per_atom": 31.78, "magnetic_order": "ferromagnetic", "kind_of_order_is_decided_in_this_method": false, "net_moment_μB_per_formula_unit": 5.0, "formation_energy_with_spin_orbit_eV_per_atom": -2.127, "band_gap_with_spin_orbit_eV": 0.82, "dimensions_of_bonding": 3, "is_polar": false, "nearest_neighbours_Å": {"Pu–S": 2.85, "La–S": 2.9, "Cs–S": 3.5}, "neighbours": {"Cs1": "6 S at 3.56 Å [CsS₆ octahedron, angles 76 to 104°]", "Cs2": "6 S at 3.50 Å", "La": "6 S (2 at 2.90 and 4 at 2.91 Å) [LaS₆ octahedron, angles 83 to 97°]", "Pu": "6 S at 2.85 Å [PuS₆ octahedron, angles 85 to 95°]", "S1": "3 La at 2.90 Å and 3 Cs at 3.50 Å", "S2": "1 Pu at 2.85 Å, 2 La at 2.91 Å and 3 Cs (2 at 3.50 and 1 at 3.56 Å)"}, "lowest_mixture_of_other_formulas": [{"formula": "CsLaS2", "space_group": "P6_3/mmc", "share_of_atoms": 0.75, "formation_energy_eV_per_atom": -2.196, "structure_is_by_analogy": true}, {"formula": "CsPuS2", "space_group": "R-3m", "share_of_atoms": 0.25, "formation_energy_eV_per_atom": -1.953, "structure_is_by_analogy": true}], "energy_above_that_mixture_meV_per_atom": 4}, "notes_on_the_results": {"notes": ["Through its 6 S, La shares edges with 4 La and 2 Pu. Through its 6 S, Pu shares edges with 6 La. That count leaves out Cs.", "The formation energy is relative to bcc Cs, double hcp La, distorted δ-Pu (not its usual form, antiferromagnetic in r²SCAN+rVV10, unlike the real metal) and orthorhombic S₈.", "The magnetic order is undecided, since the lowest states are too close to rank with confidence. The spins lie 8.6 Å or more apart and hardly couple, so they would be paramagnetic at all but the lowest temperatures."]}, "run_times": {"relaxation_and_ground_state": ["The learned potential PET-OMat, first guess at the structure, which DFT may not use (16 atoms): 8 s on 4 vCPUs (AMD EPYC).", "r²SCAN+rVV10 single point (16 atoms, 25 k-points, spin-polarised): 62 s on 4 vCPUs (Intel Xeon).", "r²SCAN+rVV10 single point, 19 runs (spin-polarised): from 19 s (16 atoms, 50 k-points, light settings) to 3.5 min (32 atoms, 48 k-points) on 16 vCPUs, summing to 21 min.", "r²SCAN+rVV10 relaxation, 3 runs (spin-polarised): from 2.2 min (16 atoms, 108 k-points, 4 steps) to 4.6 min (32 atoms, 15 k-points, 4 steps) on 16 vCPUs (Intel Xeon), summing to 11 min.", "r²SCAN+rVV10 single point with band energies, 3 runs (16 atoms, spin-polarised): from 41 s (3×3×3 k-mesh, bands at 16 k-points) to 74 s (96 k-points, bands at 91 k-points) on 16 vCPUs, summing to 3.1 min.", "r²SCAN+rVV10+SOC single point with band energies, 2 runs (16 atoms, 3×3×3 k-mesh): 6.4 min (bands at 16 k-points) and 20 min (with a search for the band edges over many further k-points) on 16 vCPUs (Intel Xeon).", "Together these used 17 vCPU-hours."]}}